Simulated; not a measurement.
{"formula": "C15H10Cl2N2O2", "space_group": "P-1", "property": "effective masses", "method": {"name": "r²SCAN+rVV10 without spin–orbit coupling or phonons, as the bare bands' conductivity masses, averaged over each edge's carriers at 300 K", "program": "The DFT code and BoltzTraP2 26.3.1"}, "notes": ["A carrier's mass is the harmonic mean over directions.", "The distance to the next band is the least at one k-point, among the states within 0.1 eV of the edge.", "Values are capped at 50 mₑ. A heavier mass is only rough, and the interpolation's noise can make it far too light.", "Coordinates of k are in the reciprocal axes of the conventional cell.", "The remaining notes are on the crystal's structure and ground state.", "In a crystal of molecules, the gap in r²SCAN+rVV10 was typically 35 to 45% narrower than by G₀W₀ in our tests."], "caution": "Some of these results are doubtful; see the notes after them.", "structure": {"cell": {"a": 6.258, "b": 6.912, "c": 16.387, "alpha": 81.94, "beta": 84.55, "gamma": 73.59}, "sites": [["C", "2i", 0.0045, 0.3635, 0.4223], ["C", "2i", 0.0628, 0.7615, 0.9064], ["C", "2i", 0.0978, 0.4718, 0.2796], ["C", "2i", 0.1198, 0.4112, 0.7288], ["C", "2i", 0.1143, 0.8967, 0.761], ["C", "2i", 0.1196, 0.7165, 0.9879], ["C", "2i", 0.1595, 0.3581, 0.3552], ["C", "2i", 0.1834, 0.0045, 0.611], ["C", "2i", 0.1996, 0.837, 0.8452], ["C", "2i", 0.2133, 0.5172, 0.5858], ["C", "2i", 0.2746, 0.4066, 0.6614], ["C", "2i", 0.2696, 0.8928, 0.6877], ["C", "2i", 0.3165, 0.7493, 0.0081], ["C", "2i", 0.398, 0.8664, 0.8668], ["C", "2i", 0.456, 0.8229, 0.9484], ["H", "2i", 0.0129, 0.6589, 0.0355], ["H", "2i", 0.0067, 0.0936, 0.6145], ["H", "2i", 0.0555, 0.2725, 0.4801], ["H", "2i", 0.0902, 0.2605, 0.1116], ["H", "2i", 0.171, 0.3234, 0.7873], ["H", "2i", 0.2199, 0.4658, 0.2281], ["H", "2i", 0.3342, 0.5121, 0.5338], ["H", "2i", 0.4212, 0.1528, 0.4218], ["H", "2i", 0.3934, 0.1507, 0.0339], ["H", "2i", 0.5066, 0.9268, 0.821], ["O", "2i", 0.0881, 0.0496, 0.2472], ["O", "2i", 0.2975, 0.0045, 0.5454], ["N", "2i", 0.3773, 0.2359, 0.3657], ["N", "2i", 0.4776, 0.7791, 0.6962], ["Cl", "2i", 0.3873, 0.703, 0.11], ["Cl", "2i", 0.4538, 0.7393, 0.3262]], "relaxed_in": "r²SCAN+rVV10", "starting_structure": "a measured one from the Crystallography Open Database"}, "values": {"electron_mass_mₑ": 4.3, "electron_masses_by_direction_mₑ": {"at 16° from [1−10]": 1.6, "at 10° from [110]": 11, "normal to the ab plane": "over 50"}, "electron_density_of_states_mass_mₑ": 6.3, "effective_density_of_conduction_states_at_300_K_per_cm3": 4e+20, "conduction_bottom_at": "zone-boundary point k = (0, 0.5, 0)", "distance_to_the_next_conduction_band_eV": 0.0, "hole_mass_mₑ": 3.7, "hole_masses_by_direction_mₑ": {"at 2° from [1−10]": 1.3, "at 4° from [111]": 43, "at 23° from [11−1]": "over 50"}, "hole_density_of_states_mass_mₑ": 7.5, "effective_density_of_valence_states_at_300_K_per_cm3": 5.2e+20, "valence_top_at": "zone-boundary point k = (0.5, 0, 0)", "distance_to_the_next_valence_band_eV": 0.0}, "ground_state": {"method": "r²SCAN+rVV10", "program": "dft", "energy_above_hull_meV_per_atom": 356, "magnetic_order": "none"}, "notes_on_the_results": {"notes": ["Electrons, whose edge lies at the zone-boundary point k = (0, 0.5, 0): 1.64 mₑ at 16° from [1−10], 11.2 at 10° from [110] and 270 normal to the ab plane, with a harmonic mean of 4.26. Their density-of-states mass, with all bands and valleys, is 6.28 mₑ. At the edge's own wavevector, the next band lies 0.02 eV higher. Among the states within 0.1 eV of the edge, that vertical distance falls to zero.", "Holes, whose edge lies at the zone-boundary point k = (0.5, 0, 0): 1.29 mₑ at 2° from [1−10], 43.4 at 4° from [111] and 80 at 23° from [11−1], with a harmonic mean of 3.71. Their density-of-states mass, with all bands and valleys, is 7.51 mₑ. At the edge's own wavevector, the next band lies 0.03 eV lower. Among the states within 0.1 eV of the edge, that vertical distance falls to zero.", "HSE06 puts the conduction bottom at zone-boundary point k = (0, 0.5, 0.5), so the electrons' masses may differ from these.", "HSE06 puts the valence top at zone-boundary point k = (0, 0.5, 0.5), so the holes' masses may differ from these.", "The remaining notes are on the crystal's structure and ground state.", "Its volume ends 7% smaller than in the measured structure from which it began. The calculation leaves out thermal and zero-point expansion."], "on_the_method": {"known_error": "We have no test on crystals of molecules or on bands as narrow as its electrons' and holes', whose masses depend strongly on the functional, and whose real carriers often hop as small polarons."}}, "run_times": {"this_property": ["r²SCAN+rVV10 single point with band energies, 5 runs (62 atoms, 16 k-points): from 39 s (bands at 50 k-points) to 2.0 min (bands at 320 k-points) on 16 vCPUs (Intel Xeon), summing to 6.8 min.", "BoltzTraP2, band interpolation and Boltzmann transport (62 atoms, 6 bands, 583 irreducible k-points): 4 s on 4 vCPUs (AMD EPYC).", "Together these used 1.8 vCPU-hours."]}}